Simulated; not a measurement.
{"formula": "HoP5", "space_group": "P2_1/m", "property": "Seebeck coefficient against doping and temperature", "of": {"carriers": "electrons"}, "method": {"name": "Boltzmann equation at a constant relaxation time, on r²SCAN's bands with spin–orbit coupling", "program": "VASP 6.6.1 and BoltzTraP2 26.3.1", "known_error": "In our tests on 18 doped crystals with gaps under 1 eV in r²SCAN, it missed 76 measured coefficients by 24 μV/K in the median, and nine in ten by under 100."}, "notes": ["The bands are VASP's, with its own PAW files, since our DFT code can't give spin–orbit coupling with the PAW files that we made to hold 4f in the core. So their gap without the coupling can differ from the ground state's.", "BoltzTraP2 interpolated the bands from 303 k-points that symmetry leaves distinct, and misses further points near the edges by about 2 meV.", "The undoped values hang on the gap, and the coefficient above all on the assumption that electrons and holes have the same relaxation time. At 300 K they hold only for a perfect crystal, since a real one's defects can outnumber so few carriers.", "Each mass is that of one parabolic band with as many electrons and the same conductivity or Seebeck coefficient. Those are of the electrons alone, and count the undoped crystal's own among them.", "The values without an axis are for grains of all orientations side by side. In so low a symmetry the axes are the conductivity's principal ones, which are found anew at each doping and temperature.", "While one sign of carrier conducts, the coefficient depends on how the relaxation time changes with energy, and not on its length. The second set of values has scattering in proportion to the density of states, which in doped crystals missed measurements by more, nearly always falling short, and sometimes had the wrong sign.", "Doping only moves the Fermi level in the static crystal's bands, which is crude at 10²¹ per cm³. Phonon drag and polarons are left out, and whether the crystal can be so doped or so heated isn't calculated.", "The remaining notes are on the crystal's structure and ground state.", "Ho is calculated as trivalent, with its 4f electrons held in the core, so their moment and levels are left out. Its PAW file is pslibrary's, regenerated with an added f projector that was set by agreement with VASP."], "caution": "Some of these results are doubtful; see the notes after them.", "structure": {"cell": {"a": 4.945, "b": 9.382, "c": 5.342, "beta": 102.37}, "sites": [["Ho", "2e", 0.0028, 0.25, 0.3474], ["P", "2e", 0.278, 0.25, 0.893], ["P", "4f", 0.2866, 0.5289, 0.4037], ["P", "4f", 0.3842, 0.5924, 0.0445]], "relaxed_in": "r²SCAN", "starting_structure": "a calculated one from the Materials Project"}, "values": {"net_doping_per_cm3": [1e+18, 1e+19, 1e+20, 1e+21], "seebeck_coefficient_microvolt_per_K": {"300 K": [-434, -240, -76, null], "600 K": [-177, -292, -139, -41], "900 K": [-119, -186, -182, -63]}, "seebeck_coefficient_with_scattering_by_density_of_states_microvolt_per_K": {"300 K": [-404, -212, -53, null], "600 K": [-240, -265, -100, 7], "900 K": [-196, -214, -132, -3]}, "seebeck_coefficient_by_axis_microvolt_per_K": {"best conducting": {"300 K": [-433, -239, -77, null], "600 K": [-181, -296, -140, -49], "900 K": [-119, -190, -185, -72]}, "second": {"300 K": [-430, -235, -70, null], "600 K": [-282, -291, -127, -50], "900 K": [-218, -237, -166, -76]}, "third": {"300 K": [-446, -254, -84, null], "600 K": [-27, -284, -154, -14], "900 K": [-10, -111, -200, -28]}}, "conductivity_over_relaxation_time_1e18_per_ohm_m_s": {"300 K": [0.058, 0.58, 5.7, null], "600 K": [0.22, 0.61, 5.6, 45], "900 K": [1.0, 1.2, 5.5, 43]}, "conductivity_over_relaxation_time_by_axis_1e18_per_ohm_m_s": {"best conducting": {"300 K": [0.082, 0.82, 8.0, null], "600 K": [0.31, 0.86, 7.9, 68], "900 K": [1.5, 1.7, 7.9, 66]}, "second": {"300 K": [0.064, 0.63, 5.8, null], "600 K": [0.21, 0.63, 5.5, 36], "900 K": [0.86, 1.1, 5.2, 35]}, "third": {"300 K": [0.027, 0.28, 3.2, null], "600 K": [0.15, 0.34, 3.3, 31], "900 K": [0.78, 0.85, 3.5, 28]}}, "undoped_seebeck_coefficient_microvolt_per_K": {"300 K": -130, "600 K": -110, "900 K": -110}, "undoped_seebeck_coefficient_with_scattering_by_density_of_states_microvolt_per_K": {"300 K": -190, "600 K": -200, "900 K": -192}, "undoped_seebeck_coefficient_by_axis_microvolt_per_K": {"best conducting": {"300 K": -133, "600 K": -109, "900 K": -109}, "second": {"300 K": -361, "600 K": -254, "900 K": -215}, "third": {"300 K": 168, "600 K": 56, "900 K": 2}}, "undoped_conductivity_over_relaxation_time_1e18_per_ohm_m_s": {"300 K": 0.0039, "600 K": 0.21, "900 K": 1.0}, "undoped_conductivity_over_relaxation_time_by_axis_1e18_per_ohm_m_s": {"best conducting": {"300 K": 0.0053, "600 K": 0.28, "900 K": 1.4}, "second": {"300 K": 0.0036, "600 K": 0.18, "900 K": 0.84}, "third": {"300 K": 0.0028, "600 K": 0.15, "900 K": 0.78}}, "undoped_carriers_of_each_sign_per_cm3": {"300 K": 4e+16, "600 K": 2.3e+18, "900 K": 1.3e+19}, "fermi_level_above_the_conduction_band_bottom_eV": {"300 K": [-0.07, 0.0, 0.12, null], "600 K": [-0.13, -0.06, 0.1, 0.5], "900 K": [-0.12, -0.09, 0.07, 0.48]}, "conductivity_mass_in_electron_masses": {"300 K": [0.49, 0.49, 0.5, null], "600 K": [0.5, 0.5, 0.5, 0.63], "900 K": [0.51, 0.51, 0.52, 0.65]}, "seebeck_mass_in_electron_masses": {"300 K": [0.64, 0.63, 0.57, null], "600 K": [0.6, 0.6, 0.59, 0.69], "900 K": [0.6, 0.61, 0.61, 0.72]}, "highest_power_factor_over_relaxation_time_1e10_W_per_m_K2_s": {"300 K": 4.0, "600 K": 11, "900 K": 21}, "doping_at_that_power_factor_per_cm3": {"300 K": 3e+19, "600 K": 3e+20, "900 K": 3e+20}, "seebeck_coefficient_at_that_power_factor_microvolt_per_K": {"300 K": -152, "600 K": -79, "900 K": -112}, "with_a_coefficient_of_at_least_100_microvolt_per_K": {"highest_power_factor_over_relaxation_time_1e10_W_per_m_K2_s": {"600 K": 11}, "doping_at_that_power_factor_per_cm3": {"600 K": 2e+20}, "seebeck_coefficient_at_that_power_factor_microvolt_per_K": {"600 K": -101}}, "gap_of_these_bands_eV": 0.31}, "ground_state": {"method": "r²SCAN", "program": "our DFT code", "energy_above_hull_meV_per_atom": 0, "magnetic_order_without_4f_moments": "none"}, "notes_on_the_results": {"notes": ["The undoped crystal's own electrons and holes change the coefficient by 10 μV/K or more up to 10¹⁹ per cm³ at 600 K and up to 10¹⁹ at 900 K, and the second set's often at heavier doping and lower temperature too. Those values hang on the gap, and on giving electrons and holes the same relaxation time. r²SCAN usually makes a gap too narrow. In our DFT code and without spin–orbit coupling, HSE06 gives these bands a gap of 0.67 eV.", "The bands have a gap of 0.31 eV, against a gap of 0.32 eV without spin–orbit coupling. The 4f electrons of Ho are held in the core. That leaves out their moments, which would scatter the carriers, and their levels, which may lie in the gap and trap them.", "Within 0.3 eV of their bottom, the conduction bands have minima at the zone-boundary point k = (0, 0, 0.5) (one valley) and at Γ (one valley, 0.28 eV higher). Here k is in the reciprocal axes of the conventional cell. Valleys with a barrier of under 15 meV between them count as one.", "A null Seebeck coefficient at one doping is where the Fermi level would lie over 0.5 eV beyond the gap, which wasn't calculated.", "The highest power factor is sought among the dopings of 10¹⁷ to 10²¹ per cm³ that give the coefficient the carriers' own sign, and leave the Fermi level within 0.5 eV of the gap. At 600 K its coefficient is under 100 μV/K in size, so the carriers' own conduction of heat would leave a poor thermoelectric.", "The remaining notes are on the crystal's structure and ground state.", "In r²SCAN, a gap as narrow as this crystal's is often half the real one, or less."]}, "run_times": {"this_property": ["VASP, r²SCAN single point, 2 runs (12 atoms): 32 s (24 k-points, light settings) and 2.3 min (84 k-points) on 4 vCPUs (Intel Xeon).", "VASP, r²SCAN single point with band energies (12 atoms, 84 k-points, bands at 216 k-points): 3.2 min on 16 vCPUs (AMD EPYC).", "VASP, r²SCAN+SOC single point with band energies, 3 runs (12 atoms, 90 k-points): from 13 min (bands at 58 k-points) to 33 min (bands at 166 k-points) on 16 vCPUs (AMD EPYC), summing to 72 min.", "BoltzTraP2, band interpolation and Boltzmann transport (12 atoms, 7 bands, 303 irreducible k-points): 4 s on 4 vCPUs (Intel Xeon).", "BoltzTraP2, band interpolation and search for valleys (12 atoms, 7 bands, 303 irreducible k-points): 2 s on 4 vCPUs (Intel Xeon).", "Together these used 20 vCPU-hours."]}}